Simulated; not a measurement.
{"formula": "NaTl2AgSe2", "space_group": "Ibam", "property": "relaxed structure and formation energy", "method": {"name": "r²SCAN+rVV10", "program": "our DFT code"}, "notes": ["A learned potential took the relaxation's first steps, and DFT finished it. No distortion of lower symmetry was looked for, except any that an order of spins or orbitals brings, so the crystal may be unstable against one.", "The values with spin–orbit coupling rest on a further run, with no atom moved. All the others leave it out. In our tests on six compounds, our DFT code and VASP differed by 0.01 eV per atom on average in the coupling's effect on the formation energy.", "The hull is built from a list of measured and predicted phases of these elements, in the same method. Most of those were relaxed by a learned potential and then loosely by DFT, which in a few left the potential's cell as it was.", "In our tests the cohesive energies of 22 transition metals missed by 0.4 eV per atom on average, and a compound carries its elements' errors in proportion.", "Without spin–orbit coupling, which lowers free atoms of Tl, Pb, Bi and Po, the cohesive energy is too high.", "The formation energy is relative to bcc Na, hcp Tl, fcc Ag and trigonal Se.", "Our list of phases has no other structure of this formula, so none was compared.", "r²SCAN+rVV10 puts Cu's and Ag's filled d levels too high, so such a compound's gap is typically 0.6 to 1.1 eV too narrow, and can close.", "With spin–orbit coupling a gap in r²SCAN+rVV10 is usually too narrow, so it needn't be nearer the real one than the gap without."], "structure": {"cell": {"a": 6.525, "b": 14.879, "c": 6.451}, "sites": [["Na", "4a", 0, 0, 0.25], ["Tl", "8j", 0.2331, 0.3259, 0], ["Ag", "4b", 0.5, 0, 0.25], ["Se", "8j", 0.2376, 0.6093, 0]], "relaxed_in": "r²SCAN+rVV10", "before_relaxation": {"source": "a calculated one from the Alexandria database", "space_group": "Ibam", "cell": {"a": 6.621, "b": 15.201, "c": 6.528}, "sites": [["Na", "4a", 0, 0, 0.25], ["Tl", "8j", 0.2295, 0.3264, 0], ["Ag", "4b", 0.5, 0, 0.25], ["Se", "8j", 0.2361, 0.6091, 0]]}}, "values": {"formation_energy_eV_per_atom": -0.536, "energy_above_hull_meV_per_atom": 43, "cohesive_energy_eV_per_atom": 2.94, "band_gap_eV": 0.96, "gap_is_direct": false, "least_direct_gap_eV": 1.23, "density_g_per_cm3": 7.4, "volume_Å3_per_atom": 26.09, "magnetic_order": "none", "formation_energy_with_spin_orbit_eV_per_atom": -0.493, "band_gap_with_spin_orbit_eV": 0.83, "least_direct_gap_with_spin_orbit_eV": 1.11, "dimensions_of_bonding": 3, "is_polar": false, "nearest_neighbours_Å": {"Ag–Se": 2.77, "Na–Se": 2.86, "Tl–Se": 3.22}, "neighbours": {"Na": "4 Se at 2.86 Å, 2 Na at 3.23 Å, 2 Ag at 3.26 Å and 4 Tl at 3.51 Å [NaSe₄ tetrahedron]", "Tl": "5 Se at 3.22 to 3.59 Å, 2 Ag at 3.41 Å and 2 Na at 3.51 Å [1 more Se at 4.22 Å]", "Ag": "4 Se at 2.77 Å, 2 Ag at 3.23 Å, 2 Na at 3.26 Å and 4 Tl at 3.41 Å [AgSe₄ tetrahedron]", "Se": "2 Ag at 2.77 Å, 2 Na at 2.86 Å and 5 Tl at 3.22 to 3.59 Å"}, "shortest_distances_of_other_pairs_Å": {"Tl–Tl": 3.94}, "lowest_mixture_of_other_formulas": [{"formula": "Tl2Se", "space_group": "P3", "share_of_atoms": 0.5, "formation_energy_eV_per_atom": -0.424, "structure_is_by_analogy": true}, {"formula": "NaAgSe", "space_group": "Pnma", "share_of_atoms": 0.5, "formation_energy_eV_per_atom": -0.733, "structure_is_from": "OQMD"}], "energy_above_that_mixture_meV_per_atom": 43}, "notes_on_the_results": {"notes": ["Through its 4 Se, Na shares edges with 2 Na, 4 Tl and 2 Ag, and corners with 12 Tl and 4 Ag. Through its 5 Se, Tl shares edges with 2 Na, 8 Tl and 2 Ag, and corners with 6 Na, 4 Tl (Tl–Se–Tl 147°) and 6 Ag. Through its 4 Se, Ag shares edges with 2 Na, 4 Tl and 2 Ag, and corners with 4 Na and 12 Tl.", "No moments survive from a start with parallel spins.", "The band gap is indirect, from a point near k = (0.42, 0, 0.42) to a point near k = (0.35, 1, 0.35). At their nearest, the two edges' k-points lie 0.23 Å⁻¹ apart. The least direct gap lies at a point near k = (0.4, 1, 0.4). Here k is in the reciprocal axes of the conventional cell."], "on_the_method": {"known_error": "On compounds with a large volume per atom in our tests, it missed measured formation enthalpies by 0.06 eV per atom and volumes by 1.7% on average. Its competing phases and elements may have used any of our builds. Put on one zero, their energies agreed within 0.13 meV per atom in nine of ten, but about one magnetic run in fifty ended in another state."}}, "run_times": {"relaxation_and_ground_state": ["The learned potential PET-MAD, first guess at the structure, which DFT may not use (12 atoms): 18 s on 4 vCPUs (Intel Xeon).", "Our DFT code, r²SCAN+rVV10 single point, 2 runs (12 atoms): 13 s (3×3×3 k-mesh) and 30 s (32 k-points, spin-polarised) on 4 vCPUs (Intel Xeon).", "Our DFT code, r²SCAN+rVV10 relaxation (12 atoms, 32 k-points, 8 steps): 40 s on 4 vCPUs (Intel Xeon).", "Our DFT code, r²SCAN+rVV10 relaxation (12 atoms, 128 k-points, 2 steps): 30 s on 16 vCPUs (Intel Xeon).", "Our DFT code, r²SCAN+rVV10 single point with band energies, 2 runs (12 atoms, 32 k-points): 14 s (bands at 38 k-points) and 16 s (bands at 62 k-points) on 16 vCPUs (Intel Xeon).", "Our DFT code, r²SCAN+rVV10 single point with band energies (12 atoms, 32 k-points, bands at 15 k-points): 20 s on 4 vCPUs (Intel Xeon).", "Our DFT code, r²SCAN+rVV10+SOC single point with band energies, 2 runs (12 atoms, 3×3×3 k-mesh): 17 s (bands at 14 k-points) and 17 s (with a search for the band edges over many further k-points) on 16 vCPUs (Intel Xeon).", "Together these used 33 vCPU-minutes."]}}